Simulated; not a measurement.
{"formula": "HfTaCo2Ir2Zn2", "space_group": "P-4m2", "property": "electric field gradients and quadrupole couplings", "method": {"name": "r²SCAN", "program": "dft", "known_error": "These runs use the DFT code's usual PAW data, as the ground state did."}, "notes": ["The gradients are for atoms at rest. Vzz is the tensor's principal value of largest size. A coupling is the size of eQVzz/h, for the isotope's tabulated quadrupole moment Q (Stone, IAEA, INDC(NDS)-0833, 2021). A site's number counts its element's sites in the structure's order.", "Spin–orbit coupling is left out, which can move the gradients at and beside Hf, Ta and Ir. In our tests it moved some heavy elements' by next to nothing, and Bi's in Bi₂Se₃ by over half.", "The gradients are those of the magnetic state, whose order, uneven filling of the orbitals or slight distortion can give a site a gradient or an asymmetry that the structure's symmetry forbids. Where it makes a site's atoms differ, the largest is given. An NQR line leaves out the hyperfine field of that order, which would split it.", "The remaining notes are on the crystal's structure and ground state.", "r²SCAN puts the magnetic metals Cr, Fe and Co too low in energy beside many of their compounds, so one that has been made can seem unstable, most of all where that element is among its competing phases.", "r²SCAN can give a metal moments that are too large, or that the real one lacks, and can choose the wrong order."], "caution": "Some of these results are doubtful; see the notes after them.", "structure": {"cell": {"a": 4.323, "c": 6.158}, "sites": [["Hf", "1a", 0, 0, 0], ["Ta", "1c", 0.5, 0.5, 0.5], ["Co", "2g", 0, 0.5, 0.2572], ["Ir", "2g", 0, 0.5, 0.7414], ["Zn", "1b", 0.5, 0.5, 0], ["Zn", "1d", 0, 0, 0.5]], "relaxed_in": "r²SCAN", "starting_structure": "a calculated one from the Open Quantum Materials Database"}, "values": {"sites": {"Hf": {"Vzz_1e21_V_per_m2": null}, "Ta": {"Vzz_1e21_V_per_m2": 0.24, "asymmetry": 0.0, "isotope": "181Ta", "quadrupole_coupling_size_MHz": 18.1, "highest_NQR_line_MHz": 3.89}, "Co": {"Vzz_1e21_V_per_m2": -0.64, "asymmetry": 0.21, "isotope": "59Co", "quadrupole_coupling_size_MHz": 6.53, "highest_NQR_line_MHz": 1.39}, "Ir": {"Vzz_1e21_V_per_m2": -1.49, "asymmetry": 0.47, "Vzz_axis": "at right angles to c", "isotope": "191Ir", "quadrupole_coupling_size_MHz": 29.4, "highest_NQR_line_MHz": 15.2}, "Zn1": {"Vzz_1e21_V_per_m2": -0.12, "asymmetry": 0.47, "isotope": "67Zn", "quadrupole_coupling_size_MHz": 0.358, "highest_NQR_line_MHz": 0.103}, "Zn2": {"Vzz_1e21_V_per_m2": 0.17, "asymmetry": 0.66, "isotope": "67Zn", "quadrupole_coupling_size_MHz": 0.507, "highest_NQR_line_MHz": 0.142}}}, "ground_state": {"method": "r²SCAN", "program": "dft", "energy_above_hull_meV_per_atom": 20, "magnetic_order": "antiferromagnetic"}, "notes_on_the_results": {"notes": ["In 10²¹ V/m², Vzz comes out as −0.06 (asymmetry 0.71) at Hf. That isn't given as a value, since it changes much with the k-points.", "At Ir, a coarser mesh of k-points changes the gradient by 14%.", "By Löwdin's projections in the DFT code, Ir's d orbitals hold 8.14 electrons, and dxy + dx²−y² − (dxz + dyz)/2 − dz² is +0.05, with z along the axis of Vzz. These counts move charge from anions to cations, so they compare only between sites with like neighbours, and to about 0.03 electron. A positive imbalance makes Vzz more positive, but uneven p orbitals, which aren't counted, often outweigh it.", "The gradient at Ir is less sure than the known error says.", "At Ta, Co, Zn1 and Zn2, a coarser mesh of k-points may change the gradient by up to a quarter, or by 0.04 × 10²¹ V/m² where it is small."]}, "run_times": {"this_property": ["r²SCAN single point with electric field gradients (16 atoms, 896 k-points, spin-polarised): 8.4 min on 16 vCPUs (Intel Xeon).", "r²SCAN single point with electric field gradients on a coarser k-mesh as a check (16 atoms, 392 k-points, spin-polarised): 2.0 min on 16 vCPUs (Intel Xeon).", "r²SCAN single point (16 atoms, 392 k-points, spin-polarised): 2.4 min on 16 vCPUs (AMD EPYC).", "Together these used 3.4 vCPU-hours."]}}